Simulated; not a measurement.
{"reaction": "ZnFCl → ZnF + Cl", "what": "Loss of Cl from chlorofluorozinc as a radical, in the gas", "about": "Each species is calculated as one uncharged molecule in vacuum, in its lowest form found, whatever its form in a real solid, liquid or vapour. Molecules are chosen to fill series, and some have never been made.", "series": ["Loss of X from ZnFX as a radical, in the gas", "Loss of Cl from ZnClZ as a radical, in the gas"], "method": {"program": "The DFT code, in Gaussian basis sets, with all electrons and scalar relativity (X2C).", "structures": "Shapes, conformers and spins were searched with the learned potential OrbMol-v2. The lowest few of each spin were then relaxed in PBE0-D3(BJ), which also gave the harmonic vibrations. That used x2c-TZVPPall on C and H, and the energies' basis on other atoms.", "energies": "Single points on those structures, each with a search for lower electronic states, in x2c-TZVPPall (quadruple zeta from K on) with added diffuse functions, and with no counterpoise correction. Open shells are unrestricted, and so is a singlet where that lowers it. Each species has the spin that is lowest in ωB97M-V, which is the main method. ωB97M(2) is a double hybrid.", "CCSD(T)": "On restricted Hartree–Fock orbitals, in x2c-TZVPPall, plus MP2's change on going to x2c-QZVPPall with added diffuse functions. Hf to Hg instead have cc-pwCVTZ-PP and cc-pwCVQZ-PP, with core potentials. The valence is correlated, with any shells just under it, and the rest is frozen. It isn't extrapolated to a complete basis.", "thermal_terms": "An ideal gas at 1 bar, of rigid rotors with PBE0-D3(BJ)'s unscaled harmonic vibrations. The entropy of modes under about 100 cm⁻¹ is damped by Grimme's formula. Only one conformer counts, so entropies and free energies of floppy molecules are rough. All the methods share these terms, and the spin–orbit shift.", "charges_and_bond_orders": "Intrinsic charges and spin populations come from the DFT code's own form of intrinsic atomic orbitals, and bond orders are Wiberg–Mayer indices in similar orbitals.", "spin_orbit_coupling": "Only degenerate radicals' first-order lowering is counted, from their PBE0 orbitals, or for a free atom from the DFT code's built-in PBE atom."}, "check_against_measurements": "On 36 measured main-group bond enthalpies (nearly all to H, halogens or alkyls, and none of them to Ga or In), ωB97M-V is off by a mean of 10 kJ/mol (3.1%), and passes the marks that were set beforehand. Its changes between like molecules are 18% off, and 40 of the 40 clear ones have the right sign. The other methods' mean errors are PBE0-D3(BJ) 4.7% on 39, r²SCAN-D4 5.4% on 39, ωB97M(2) 3.3%, CCSD(T) 3.3% on 38. Cases that the two ωB97M functionals were probably fitted to don't count for those.", "check_of_the_search": "Of 139 random reactions that were searched again, with 2.5 times the effort and other random starts, 0 of 263 species and 2 of 32 saddles came out over 4 kJ/mol lower. The largest fall in a barrier was 41 kJ/mol (13%). The reaction enthalpies moved by a mean of 0.1 kJ/mol (0.04%). That leaves out 1 whose repeat hadn't ended.", "products_less_reactants": {"enthalpy_at_298_K_kJ_per_mol": {"ωB97M-V": 429.2, "PBE0-D3(BJ)": 420.8, "r²SCAN-D4": 424.8, "ωB97M(2)": 425.2, "CCSD(T)": 430.0}, "agreement": "The 5 values agree on its sign. They span 9 kJ/mol, or 2% of ωB97M-V's.", "its_parts_kJ_per_mol": {"ωB97M-V electronic energy": 435.5, "spin–orbit shift": -3.7, "PBE0-D3(BJ) zero-point energy": -4.9, "heating to 298 K": 2.2}, "PBE0-D3(BJ)_entropy_at_298_K_J_per_mol_K": 129, "ωB97M-V_Gibbs_energy_at_1_bar_kJ_per_mol": {"298 K": 391, "500 K": 364, "700 K": 338}, "D3(BJ)_dispersion's_part_of_PBE0's_value_kJ_per_mol": 2.7}, "the_broken_bond_in_PBE0-D3(BJ)": {"ligand": "Cl", "distances_Å": {"Zn–Cl": 2.055}, "bond_order": 0.56, "relaxed_force_constant_N_per_m": 282, "ligand's_intrinsic_charge_e": -0.65, "ligand's_Bader_charge_e": -0.54, "electronic_energy_to_part_the_unrelaxed_fragments_kJ_per_mol": 429, "their_relaxation_afterwards_kJ_per_mol": {"the rest": -3, "the ligand": 0}}, "ceilings_on_the_rate": {"method": "A rough ceiling, as no path was searched: the equilibrium constant, times the rate at which the two products would rejoin if every collision of hard spheres 5 Å across did so, and at most kT/h. A barrier to rejoining, a change of spin or the need to line up makes the real rate lower, perhaps by powers of ten. It's the forward rate alone, in the high-pressure limit, so a small molecule at a reactor's pressure can be far slower, and a surface far faster. The rates aren't checked against measurements, and an error of 10 kJ/mol changes one 8-fold at 300 °C. The methods share their entropies, whose error can be tenfold too, and isn't in the spread.", "200 °C": {"log10_of_the_rate_per_s": {"ωB97M-V": -30.7, "PBE0-D3(BJ)": -29.8, "r²SCAN-D4": -30.3, "ωB97M(2)": -30.3, "CCSD(T)": -30.8}, "spread_across_methods_in_powers_of_ten": 1.0, "in_ωB97M-V": {"set_by": "the products' parting", "ΔH_kJ_per_mol": 429, "log10_of_the_prefactor_of_exp(−ΔH/RT)_per_s": 16.6}}, "300 °C": {"log10_of_the_rate_per_s": {"ωB97M-V": -22.5, "PBE0-D3(BJ)": -21.7, "r²SCAN-D4": -22.1, "ωB97M(2)": -22.1, "CCSD(T)": -22.6}, "spread_across_methods_in_powers_of_ten": 0.8, "in_ωB97M-V": {"set_by": "the products' parting", "ΔH_kJ_per_mol": 429, "log10_of_the_prefactor_of_exp(−ΔH/RT)_per_s": 16.6}}, "400 °C": {"log10_of_the_rate_per_s": {"ωB97M-V": -16.7, "PBE0-D3(BJ)": -16.1, "r²SCAN-D4": -16.4, "ωB97M(2)": -16.4, "CCSD(T)": -16.8}, "spread_across_methods_in_powers_of_ten": 0.7, "in_ωB97M-V": {"set_by": "the products' parting", "ΔH_kJ_per_mol": 429, "log10_of_the_prefactor_of_exp(−ΔH/RT)_per_s": 16.6}}}, "species": [{"species": "ZnFCl", "name": "chlorofluorozinc", "formula": "ClFZn", "spin": "singlet", "starts_relaxed": {"by the learned potential": 8, "by DFT, until clearly higher": 3}, "in_PBE0-D3(BJ)": {"bonds_to_the_centre": [{"ligand": "F", "count": 1, "distances_Å": {"Zn–F": 1.726}, "bond_order": 0.37, "relaxed_force_constant_N_per_m": 421, "ligand's_intrinsic_charge_e": -0.78}, {"ligand": "Cl", "count": 1, "distances_Å": {"Zn–Cl": 2.055}, "bond_order": 0.56, "relaxed_force_constant_N_per_m": 282, "ligand's_intrinsic_charge_e": -0.65}], "angles_degrees": {"Cl–Zn–F": [180]}, "centre's_charge_e": {"intrinsic": 1.44, "Bader": 1.24}, "dipole_moment_D": 0.6, "highest_filled_level_eV": -9.45, "orbital_gap_eV": 7.65, "zero_point_energy_kJ_per_mol": 8.5, "entropy_at_298_K_J_per_mol_K": 269, "strongest_harmonic_infrared_bands_[cm⁻¹,km/mol]": [[140, 49], [426, 7], [716, 95]], "atoms_Å": "Zn 0.000 0.000 0.000; F -1.398 0.462 0.900; Cl 1.665 -0.550 -1.072"}}, {"species": "ZnF", "name": "zinc monofluoride", "formula": "FZn", "spin": "doublet", "⟨S²⟩_in_ωB97M-V": 0.752, "starts_relaxed": {"by the learned potential": 8, "by DFT, until clearly higher": 1}, "in_PBE0-D3(BJ)": {"bonds_to_the_centre": [{"ligand": "F", "count": 1, "distances_Å": {"Zn–F": 1.776}, "bond_order": 0.37, "relaxed_force_constant_N_per_m": 321, "ligand's_intrinsic_charge_e": -0.84}], "centre's_charge_e": {"intrinsic": 0.84, "Bader": 0.71}, "centre's_intrinsic_spin_population": 0.84, "dipole_moment_D": 2.98, "highest_filled_level_eV": -6.91, "orbital_gap_eV": 3.27, "zero_point_energy_kJ_per_mol": 3.6, "entropy_at_298_K_J_per_mol_K": 233, "strongest_harmonic_infrared_bands_[cm⁻¹,km/mol]": [[608, 75]], "atoms_Å": "Zn 0.000 0.000 0.000; F -0.025 0.589 1.675"}}, {"species": "Cl", "name": "chlorine atom", "formula": "Cl", "smiles": "[Cl]", "spin": "doublet", "⟨S²⟩_in_ωB97M-V": 0.752}], "run_times": ["search over shapes, conformers and spins, with the learned potential OrbMol-v2, 2 runs (2 to 3 atoms): 9 s each on 4 vCPUs (AMD EPYC).", "PBE0-D3(BJ) relaxations and vibrations, in the DFT code, 3 runs (1 to 3 atoms): 5 to 40 s each on 4 vCPUs (AMD EPYC, Intel Xeon).", "single points in four functionals, with PBE0's charges and bond orders, in the DFT code, 3 runs (1 to 3 atoms): 7 to 18 s each on 4 vCPUs (AMD EPYC, Intel Xeon).", "CCSD(T) in a triple-zeta basis, and MP2 in a quadruple-zeta one, in the DFT code, 3 runs (1 to 3 atoms): 4 to 10 s each on 4 vCPUs (AMD EPYC).", "PBE0-D3(BJ) single points of the two unrelaxed fragments, in the DFT code (2 atoms): 5 s on 4 vCPUs (AMD EPYC)."]}